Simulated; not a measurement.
{"formula": "La3RhGa3Sn2", "space_group": "P-62m", "property": "relaxed structure and formation energy", "method": {"name": "r²SCAN", "program": "dft", "known_error": "On alloys and other crystals with few anions or none in our tests, it missed measured formation enthalpies by 0.05 eV per atom and volumes by 1.5% on average. Its competing phases and elements may have used any of our builds. Put on one zero, their energies agreed within 0.13 meV per atom in nine of ten, but about one magnetic run in fifty ended in another state."}, "notes": ["A learned potential took the relaxation's first steps, and DFT finished it. No distortion of lower symmetry was looked for, except any that an order of spins or orbitals brings, so the crystal may be unstable against one.", "The values with spin–orbit coupling rest on a further run, with no atom moved. All the others leave it out.", "The hull is built from a list of measured and predicted phases of these elements, in the same method. Most of those were relaxed by a learned potential and then loosely by DFT, which in a few left the potential's cell as it was.", "In our tests the cohesive energies of 22 transition metals missed by 0.4 eV per atom on average, and a compound carries its elements' errors in proportion.", "The states at the Fermi level are averaged over about 0.1 eV.", "The formation energy is relative to double hcp La, fcc Rh, α-Ga and grey Sn.", "Our list of phases has no other structure of this formula, so none was compared.", "r²SCAN puts grey tin, the reference for Sn, about 0.1 eV per atom too far below white tin, the metal (against the real difference in Mehl et al., arXiv:2010.07168). So a metal's formation energy can be about 0.1 eV too high for each Sn atom, as our fit to measured intermetallics also finds, with a wide scatter. That changes its energy above the hull only where elemental Sn is a competing phase."], "structure": {"cell": {"a": 7.543, "c": 4.538}, "sites": [["La", "3f", 0.3845, 0, 0], ["Rh", "1a", 0, 0, 0], ["Ga", "3g", 0.7875, 0, 0.5], ["Sn", "2d", "1/3", "2/3", 0.5]], "relaxed_in": "r²SCAN", "before_relaxation": {"source": "a calculated one from the Alexandria database", "space_group": "P-62m", "cell": {"a": 7.557, "c": 4.548}, "sites": [["La", "3f", 0.3854, 0, 0], ["Rh", "1a", 0, 0, 0], ["Ga", "3g", 0.7839, 0, 0.5], ["Sn", "2d", "1/3", "2/3", 0.5]]}}, "values": {"formation_energy_eV_per_atom": -0.778, "energy_above_hull_meV_per_atom": 86, "cohesive_energy_eV_per_atom": 4.36, "band_gap_eV": 0.0, "states_at_fermi_level_per_eV_per_atom": 0.42, "unenhanced_sommerfeld_coefficient_mJ_per_K2_per_mol_of_atoms": 0.98, "density_g_per_cm3": 7.18, "volume_Å3_per_atom": 24.85, "magnetic_order": "none", "formation_energy_with_spin_orbit_eV_per_atom": -0.78, "band_gap_with_spin_orbit_eV": 0.0, "states_at_fermi_level_with_spin_orbit_per_eV_per_atom": 0.42, "dimensions_of_bonding": 3, "is_polar": false, "nearest_neighbours_Å": {"Ga–Ga": 2.78, "Rh–Ga": 2.78, "La–Rh": 2.9, "Ga–Sn": 3.07}, "neighbours": {"La": "1 Rh at 2.90 Å, 4 Sn at 3.26 Å and 4 Ga at 3.39 Å", "Rh": "6 Ga at 2.78 Å and 3 La at 2.90 Å", "Ga": "2 Ga at 2.78 Å, 2 Rh at 2.78 Å, 2 Sn at 3.07 Å and 4 La at 3.39 Å", "Sn": "3 Ga at 3.07 Å and 6 La at 3.26 Å"}, "lowest_mixture_of_other_formulas": [{"formula": "LaRhGa3", "space_group": "Cmcm", "share_of_atoms": 0.556, "formation_energy_eV_per_atom": -0.82, "structure_is_from": "OQMD"}, {"formula": "LaSn", "space_group": "Cmcm", "share_of_atoms": 0.444, "formation_energy_eV_per_atom": -0.919, "structure_is_from": "the Materials Project"}], "energy_above_that_mixture_meV_per_atom": 86}, "notes_on_the_results": {"notes": ["No lower state came from starting with parallel or opposed spins."]}, "run_times": {"relaxation_and_ground_state": ["The learned potential PET-MAD, first guess at the structure, which DFT may not use (9 atoms): 13 s on 4 vCPUs (AMD EPYC).", "r²SCAN single point, 8 runs: from 14 s (9 atoms, 200 k-points, light settings) to 37 s (18 atoms, 100 k-points, spin-polarised, light settings) on 4 vCPUs, summing to 3.0 min.", "r²SCAN single point, 2 runs (18 atoms, 144 k-points, spin-polarised, light settings): 17 to 30 s each on 16 vCPUs.", "r²SCAN relaxation (9 atoms, 200 k-points, 6 steps): 26 s on 4 vCPUs (Intel Xeon).", "r²SCAN single point with band energies (9 atoms, 243 k-points, bands at 116 k-points): 27 s on 16 vCPUs (Intel Xeon).", "r²SCAN single point with density of states (9 atoms, 112 k-points, 896-point k-mesh for the density of states): 21 s on 4 vCPUs (AMD EPYC).", "r²SCAN+SOC single point with density of states (9 atoms, 112 k-points, 896-point k-mesh for the density of states): 30 s on 16 vCPUs (AMD EPYC).", "Together these used 44 vCPU-minutes."]}}